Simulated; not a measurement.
{"formula": "SrZnAsF", "space_group": "P4/nmm", "property": "point defect", "of": {"defect": "Pm on Sr's site"}, "method": {"name": "HSE06 supercell at one k-point, with the atoms held where r²SCAN left them after a search in PBEsol, and corrected for its size, with the 4f electrons of Pm held in the core, as many as Pm³⁺ has", "program": "VASP 6.6.1, with our DFT code for the band gap and the permittivities, and pydefect 0.10.1 for the correction", "known_error": "This sort of defect wasn't checked systematically, but donors' levels deeper than 0.1 eV were 0.3 eV from measured ones on average, and anion vacancies' 0.5 eV; any level at which the 4f shell of Pm gains or loses an electron is missing, and so is any charge that needs one."}, "notes": ["Charges from +1 to −1 were calculated, in a supercell of 64 atoms whose images lie 11.6 Å apart. There, at one mean-value k-point, away from Γ, VASP relaxed seven defect structures with PBEsol, and then, with r²SCAN, the best at each charge that the defect held. A relaxation stops, often at its first step in the second functional, once it is predicted to gain under 4 meV more in the first or 8 meV in the second, and that gain is counted. One that runs out of steps may have up to 50 meV left. The size correction (after Kumagai and Oba) uses a static permittivity of 13.1 to 17.0 by axis.", "Only the nearest neighbours are listed, so longer bonds may be left out.", "A shallow level's depth isn't the hybrid's own, since the model takes its mass and permittivity from the study in r²SCAN."], "caution": "Some of these results are doubtful; see the notes after them.", "structure": {"origin_choice": 2, "cell": {"a": 4.099, "c": 9.124}, "sites": [["Sr", "2c", 0.25, 0.25, 0.3468], ["Zn", "2a", 0.75, 0.25, 0], ["As", "2c", 0.25, 0.25, 0.8318], ["F", "2b", 0.75, 0.25, 0.5]], "relaxed_in": "r²SCAN", "starting_structure": "a calculated one from the Materials Project"}, "values": {"host_band_gap_eV": 1.5, "stable_charges": [1, 0], "further_charges_may_be_stable": true, "transition_levels": [{"charges": "+1/0", "above_valence_band_eV": 1.49, "below_conduction_band_eV": 0.01, "kind": "shallow donor"}]}, "ground_state": {"method": "r²SCAN", "program": "our DFT code", "energy_above_hull_meV_per_atom": 0, "magnetic_order": "none"}, "notes_on_the_results": {"notes": ["VASP then ran HSE06 on two of the defect's structures and on the perfect cell, with the atoms held. Those are the states that were stable in r²SCAN or might become so, and the hybrid hasn't tested any other charge. The valence-band top is the perfect cell's highest level, moved by r²SCAN's step from its k-point to the true top, and the gap of 1.5 eV is HSE06's by our DFT code.", "As the Fermi level rises through the gap, the defect's charge goes from +1 to 0. (+1/0) is shallow: no deeper state of its electron was found, and a hydrogen-like model with a calculated band mass of 0.25 free-electron masses binds it by roughly 0.014 eV. No negative state was found to be stable in the gap.", "Counting from the valence-band top, the study from r²SCAN's energies, in the same gap, has (+1/0) shallow, about 0.014 eV from the conduction-band bottom by a hydrogen-like model.", "At a charge of +1, it has 4 F at 2.37 Å and 4 As at 3.22 Å, where Sr had 4 F at 2.48 Å and 4 As at 3.32 Å.", "In HSE06 some of the charge is in a band at a charge of 0, so that state is left out.", "The 4f electrons of Pm are held in the core, so any band edge, level or trapping that they would bring is left out. At a charge of −1 the extra electrons spread widely from each of the search's usual starting structures that settled in PBEsol, whose conduction band lies too low. So two distorted starting structures were relaxed again at a k-point where that band lies 0.83 eV higher. None gave a settled structure with those electrons localised in the gap. A DX centre isn't ruled out.", "These further numbers aren't settled. A state at a charge of 0 isn't counted, since some of the charge is in a band. If it is counted, then by HSE06's own states, at +1 and 0, (+1/0) lies 0.15 eV inside the conduction band. The energy of so spread an electron depends on the cell. At its one k-point, the perfect crystal's lowest empty level lies 0.47 eV above the conduction-band bottom, and the electron gains up to 0.11 eV by exchange with itself.", "The remaining notes are on the crystal's structure and ground state.", "At its size, the gap in r²SCAN is typically 20 to 40% too narrow, by our tests, and can be under half the real one."]}, "run_times": {"this_property": ["Our DFT code, r²SCAN single point (8 atoms, 64 k-points): 6 s on 4 vCPUs (AMD EPYC).", "Our DFT code, HSE06 single point (8 atoms, 147 k-points): 24 s on 16 vCPUs (AMD EPYC).", "Our DFT code, r²SCAN single point with band energies (8 atoms, 128 k-points, bands at 4 k-points): 12 s on 4 vCPUs (Intel Xeon).", "Our DFT code, r²SCAN DFPT Γ-point phonons, permittivity and Born charges with their ground state (8 atoms, 144 k-points, 1,152-point k-mesh for the density and further k-points of its own for the field's response): 74 s on 16 vCPUs (AMD EPYC).", "pydefect, finite-size charge corrections, 7 runs: 2 s each on 4 vCPUs (Intel Xeon), summing to 14 s.", "Its runs, timed or not, include those on the perfect crystal, and the semilocal search for the defect's structures."]}}